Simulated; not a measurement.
{"material": "amorphous Sn₄₄In₂₁Ga₁₈Al₁₇ oxide", "nominal_atomic_percent": {"Al": 6.25, "Ga": 6.62, "In": 7.72, "O": 63.24, "Sn": 16.18}, "how_its_cells_were_made": "The learned potential PET-MAD-S 1.6 cooled 6 melts of about 99 atoms (starting temperature 3100 to 3900 K) at 69 to 87 K/ps, with its pressure corrected to DFT's, to 45% of their starting temperature, and then to 300 K in a few ps. VASP, in r²SCAN+rVV10 without spin, then relaxed each glass's atoms and volume at 0 K. Springs kept the hot anions from pairing. So fast a quench leaves more disorder than a real glass has, and the composition may really crystallise or unmix.", "cell": "Number 6 of 6. One cell's values scatter about the glass's.", "atoms_in_the_cell": {"Al": 6, "Ga": 6, "In": 8, "O": 62, "Sn": 16}, "structure": {"method": "A learned potential's quench, last relaxed in r²SCAN+rVV10 by our DFT code.", "cubic_cell_side_angstrom": 10.724, "positions_angstrom": {"Al": [[8.95, 3.95, 8.43], [9.37, 0.75, 7.68], [8.02, 9.72, 9.8], [2.22, 3.44, 3.51], [4.14, 0.99, 9.09], [7.24, 2.18, 4.01]], "Ga": [[7.98, 2.1, 0.76], [4.75, 10.01, 1.6], [8.96, 10.53, 4.26], [0.46, 6.13, 3.49], [5.15, 4.5, 4.31], [2.77, 6.16, 5.43]], "In": [[9.73, 10.11, 1.18], [5.17, 6.02, 1.46], [4.85, 0.44, 4.53], [2.56, 8.8, 3.76], [3.27, 3.26, 6.73], [3.2, 6.08, 9.07], [8.62, 7.39, 1.91], [6.5, 2.44, 7.02]], "O": [[4.76, 9.13, 3.31], [9.4, 4.88, 6.93], [2.24, 8.12, 9.28], [1.76, 7.39, 2.48], [0.95, 3.73, 2.27], [1.59, 9.43, 7.03], [5.95, 9.46, 0.35], [8.3, 0.49, 0.02], [0.27, 1.01, 7.03], [2.12, 6.3, 7.23], [4.59, 7.41, 8.07], [7.13, 8.27, 5.36], [6.23, 3.36, 3.22], [0.19, 0.95, 1.78], [8.25, 1.7, 2.6], [5.46, 2.08, 8.76], [8.54, 8.51, 0.2], [7.64, 0.75, 7.45], [5.32, 0.85, 2.48], [3.99, 7.35, 0.29], [9.13, 9.83, 6.08], [6.41, 2.89, 0.49], [6.12, 6.11, 10.2], [2.83, 9.81, 1.42], [7.23, 3.98, 8.4], [4.22, 9.96, 8.87], [10.07, 1.37, 4.41], [3.86, 1.35, 0.09], [4.07, 4.89, 5.77], [7.78, 3.1, 5.46], [1.23, 0.37, 9.71], [2.88, 10.56, 4.85], [4.12, 4.37, 8.49], [9.39, 3.33, 0.91], [7.17, 0.49, 4.7], [4.36, 4.29, 0.57], [8.9, 9.32, 2.89], [2.74, 1.87, 2.45], [0.38, 8.89, 0.19], [5.12, 10.11, 6.36], [9.53, 10.06, 8.76], [9.6, 2.32, 8.59], [4.48, 6.22, 3.43], [1.36, 7.39, 4.93], [1.31, 2.88, 10.49], [10.26, 6.1, 1.79], [7.0, 8.99, 8.56], [1.97, 2.51, 5.05], [10.02, 4.99, 9.42], [1.71, 5.03, 4.31], [6.59, 5.64, 4.99], [10.39, 7.6, 7.68], [3.85, 7.8, 5.46], [3.85, 3.85, 3.16], [0.4, 9.74, 4.42], [1.62, 5.92, 10.54], [4.98, 2.3, 5.6], [1.29, 3.86, 7.66], [9.61, 4.31, 3.75], [6.75, 7.0, 2.49], [9.62, 6.77, 4.65], [2.88, 1.62, 7.97]], "Sn": [[4.66, 2.63, 1.76], [0.65, 9.24, 8.89], [2.05, 7.89, 0.61], [5.47, 8.13, 9.7], [1.02, 2.13, 8.65], [1.14, 0.73, 5.26], [8.47, 5.04, 5.14], [0.28, 4.56, 0.49], [10.54, 8.32, 5.77], [7.06, 9.73, 6.63], [5.74, 7.51, 4.25], [1.97, 1.05, 0.82], [5.66, 4.02, 9.68], [10.06, 2.62, 2.77], [0.35, 5.66, 7.79], [3.59, 8.97, 7.19]]}}, "density": {"method": "The volume that VASP's r²SCAN+rVV10 gave after the learned potential's quench.", "known_error": "It was 4% from the measured density (root mean square) in 45 oxide glasses and dense films.", "g_per_cm3": 5.91}, "thermal_conductivity": {"method": "Calculated by the harmonic theory of Allen and Feldman, in r²SCAN+rVV10 without spin, by our plane-wave PAW DFT code. That relaxed the cell's atoms again at its volume, to 0.003 eV/Å, and found its force constants by perturbation theory, at 500 eV and Γ. They were interpolated to 4×4×4 wavevectors, with the long-ranged forces of the Born charges. A mode's diffusivity sums its couplings to the others by the heat flux, and we gave that sum's delta function a Gaussian's standard deviation of 1.2 meV, which is four spacings of the lower half of the modes. The modes have Bose–Einstein statistics, and the structure is frozen at every temperature. Anharmonicity, the long free paths of sound waves, any electrons' heat and a film's interfaces are left out.", "known_error": "It usually reads low, and it failed its check on films. For about 55 bulk oxide glasses at room temperature, it gave a median 0.8 of the measured value, and 0.65 to 1.1 for eight in ten. About a quarter of those were measured as diffusivities, which we multiplied by our own heat capacities. For 19 oxide and nitride films the median was 0.8 too, but that range was 0.5 to 1.6, and it predicted the changes between one laboratory's films no better than assuming none. In–Zn and In–Ga–Zn oxides read 0.45 to 0.75, and no oxide of Hf or Zr could be checked. Other temperatures are nearly unchecked, and the cold values can be much lower still, as Si₃N₄'s was at 100 K.", "at_300_k_w_per_m_k": 0.809, "along_x_y_and_z_at_300_k_w_per_m_k": [0.813, 0.818, 0.796], "by_temperature_w_per_m_k": {"100 K": 0.44, "150 K": 0.586, "200 K": 0.687, "250 K": 0.759, "300 K": 0.809, "400 K": 0.872, "500 K": 0.907, "600 K": 0.927}}, "dielectric_response": {"method": "Perturbation theory in r²SCAN+rVV10 by our DFT code, on a shifted 2×2×2 mesh, with the ions' part from the harmonic modes at Γ. One soft mode can dominate that part in a cell.", "known_error": "These weren't themselves checked against measurements. In 356 oxide cells both constants were a median 2% above those of a method in VASP, whose static constant erred by about 25% against measured oxides. That one was 1.6 to 1.8 times too high for five of nine films with much La or Zr, and only 0.4 to 0.6 of the four highest measured constants, those of Nb₂O₅, SrTa₂O₆, LaLuO₃ and a bismuth borate.", "electronic_dielectric_constant": 3.93, "static_dielectric_constant": 17.7, "mean_born_charges_e": {"Al": 2.92, "Ga": 3.1, "In": 3.23, "O": -2.04, "Sn": 4.04}}, "run_times": ["r²SCAN+rVV10 relaxation, perturbation theory with a field and Allen–Feldman sums in our DFT code (98 atoms): 681 s on 16 vCPUs (AMD EPYC)."]}